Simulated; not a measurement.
{"formula": "CuAg9", "space_group": "P4/mmm", "property": "relaxed structure and formation energy", "method": {"name": "r²SCAN", "program": "dft", "known_error": "On alloys and other crystals with few anions or none in our tests, it missed measured formation enthalpies by 0.05 eV per atom and volumes by 1.5% on average. Its competing phases and elements may have used any of our builds. Put on one zero, their energies agreed within 0.13 meV per atom in nine of ten, but about one magnetic run in fifty ended in another state."}, "notes": ["A learned potential took the relaxation's first steps, and DFT finished it. No distortion of lower symmetry was looked for, except any that an order of spins or orbitals brings, so the crystal may be unstable against one.", "The hull is built from a list of measured and predicted phases of these elements, in the same method. Most of those were relaxed by a learned potential and then loosely by DFT, which in a few left the potential's cell as it was.", "In our tests the cohesive energies of 22 transition metals missed by 0.4 eV per atom on average, and a compound carries its elements' errors in proportion.", "The states at the Fermi level are averaged over about 0.1 eV.", "A label such as Ag1 counts that element's sites, in the structure's order.", "The formation energy is relative to fcc Cu and fcc Ag.", "Our list of phases has no other structure of this formula, so none was compared."], "values": {"formation_energy_eV_per_atom": 0.026, "energy_above_hull_meV_per_atom": 26, "cohesive_energy_eV_per_atom": 2.95, "band_gap_eV": 0.0, "states_at_fermi_level_per_eV_per_atom": 0.26, "unenhanced_sommerfeld_coefficient_mJ_per_K2_per_mol_of_atoms": 0.62, "density_g_per_cm3": 10.28, "volume_Å3_per_atom": 16.71, "magnetic_order": "none", "dimensions_of_bonding": 3, "is_polar": false, "nearest_neighbours_Å": {"Cu–Ag": 2.68, "Ag–Ag": 2.89}, "neighbours": {"Cu": "8 Ag at 2.68 Å and 4 Cu at 2.89 Å [cuboctahedron]", "Ag1": "12 Ag (4 at 2.89 and 8 at 2.91 Å) [cuboctahedron]", "Ag2": "12 Ag (4 at 2.89 and 8 at 2.91 Å) [cuboctahedron]", "Ag3": "12 Ag (4 at 2.89 and 8 at 2.91 Å) [cuboctahedron]", "Ag4": "4 Cu at 2.68 Å and 8 Ag (4 at 2.89 and 4 at 2.91 Å) [cuboctahedron]", "Ag5": "12 Ag (4 at 2.89 and 8 at 2.91 Å) [cuboctahedron]"}, "lowest_mixture_of_other_formulas": [{"formula": "Ag", "share_of_atoms": 0.9}, {"formula": "Cu", "share_of_atoms": 0.1}], "energy_above_that_mixture_meV_per_atom": 26}, "structure": {"cell": {"a": 2.885, "c": 20.076}, "sites": [["Cu", "1a", 0, 0, 0], ["Ag", "1d", 0.5, 0.5, 0.5], ["Ag", "2g", 0, 0, 0.1904], ["Ag", "2g", 0, 0, 0.3969], ["Ag", "2h", 0.5, 0.5, 0.0869], ["Ag", "2h", 0.5, 0.5, 0.2936]], "relaxed_in": "r²SCAN", "before_relaxation": {"source": "a calculated one from the Open Quantum Materials Database", "space_group": "P4/mmm", "cell": {"a": 2.921, "c": 20.357}, "sites": [["Cu", "1a", 0, 0, 0], ["Ag", "1d", 0.5, 0.5, 0.5], ["Ag", "2g", 0, 0, 0.19], ["Ag", "2g", 0, 0, 0.3967], ["Ag", "2h", 0.5, 0.5, 0.0868], ["Ag", "2h", 0.5, 0.5, 0.2931]]}}, "notes_on_the_results": {"notes": ["The relaxed crystal is itself among the listed phases, one from OQMD.", "No lower state came from starting with parallel spins."]}, "run_times": {"relaxation_and_ground_state": ["The learned potential PET-MAD, first guess at the structure, which DFT may not use (10 atoms): 10 s on 4 vCPUs (AMD EPYC).", "r²SCAN single point, 5 runs (10 atoms): from 8 s (64 k-points, spin-polarised) to 13 s (196 k-points, spin-polarised, light settings) on 4 vCPUs, summing to 56 s.", "r²SCAN relaxation, 2 runs (10 atoms): 18 s (242 k-points, 6 steps) and 24 s (576 k-points, 5 steps) on 4 vCPUs (AMD EPYC 9R45).", "r²SCAN single point with band energies (10 atoms, 256 k-points, bands at 155 k-points): 8 s on 16 vCPUs (AMD EPYC).", "Together these used 9.3 vCPU-minutes."]}}